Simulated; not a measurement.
{"formula": "Hg2SnBr6", "space_group": "P-1", "property": "effective masses", "method": {"name": "r²SCAN+rVV10 without spin–orbit coupling or phonons, as the bare bands' conductivity masses, averaged over each edge's carriers at 300 K", "program": "The DFT code and BoltzTraP2 26.3.1", "known_error": "In our tests against HSE06 with spin–orbit coupling, r²SCAN's mean masses were 8% off for the electrons of 12 semiconductors and 13% off for the holes of nine, which were mostly too light."}, "notes": ["A carrier's mass is the harmonic mean over directions.", "The distance to the next band is the least at one k-point, among the states within 0.1 eV of the edge.", "Spin–orbit coupling on its heavy atoms can change the masses markedly.", "Coordinates of k are in the reciprocal axes of the conventional cell.", "The remaining notes are on the crystal's structure and ground state.", "The gap of a halide in r²SCAN+rVV10 is typically 25 to 35% too narrow, by our tests."], "caution": "Some of these results are doubtful; see the notes after them.", "values": {"electron_mass_mₑ": 1.1, "electron_masses_by_direction_mₑ": {"at 15° from [1−10]": 0.57, "at 16° from [110]": 1.2, "at 4° from the normal to the ab plane": 9.5}, "electron_mass_within_layers_mₑ": 0.78, "electron_density_of_states_mass_mₑ": 2.0, "effective_density_of_conduction_states_at_300_K_per_cm3": 7.4e+19, "conduction_bottom_at": "Γ", "distance_to_the_next_conduction_band_eV": 0.21, "hole_mass_mₑ": 1.8, "hole_masses_by_direction_mₑ": {"at 18° from [110]": 1.3, "at 21° from [1−10]": 1.4, "at 16° from the normal to the ab plane": 4.9}, "hole_mass_within_layers_mₑ": 1.4, "hole_density_of_states_mass_mₑ": 4.2, "effective_density_of_valence_states_at_300_K_per_cm3": 2.2e+20, "valence_top_at": "near k = (0.15, 0.54, 0.43)", "distance_to_the_next_valence_band_eV": 0.93}, "structure": {"cell": {"a": 4.136, "b": 7.145, "c": 10.168, "alpha": 76.81, "beta": 90.25, "gamma": 84.84}, "sites": [["Hg", "2i", 0.334, 0.4092, 0.3362], ["Sn", "1a", 0, 0, 0], ["Br", "2i", 0.0787, 0.4067, 0.8397], ["Br", "2i", 0.2353, 0.7529, 0.4909], ["Br", "2i", 0.4868, 0.1057, 0.1748]], "relaxed_in": "r²SCAN+rVV10", "starting_structure": "a calculated one from the Alexandria database"}, "ground_state": {"method": "r²SCAN+rVV10", "program": "dft", "energy_above_hull_meV_per_atom": 41, "magnetic_order": "none"}, "notes_on_the_results": {"notes": ["HSE06 puts the conduction bottom at zone-boundary point k = (0, 0, 0.5), so the electrons' masses may differ from these."]}, "run_times": {"this_property": ["r²SCAN+rVV10 single point with band energies, 5 runs (9 atoms, 36 k-points): from 11 s (bands at 261 k-points) to 24 s (bands at 320 k-points) on 16 vCPUs (Intel Xeon), summing to 84 s.", "r²SCAN+rVV10 single point with band energies (9 atoms, 36 k-points, bands at 1 k-point): 8 s on 4 vCPUs (Intel Xeon).", "BoltzTraP2, band interpolation and Boltzmann transport (9 atoms, 3 bands, 603 irreducible k-points): 6 s on 4 vCPUs (Intel Xeon).", "Together these used 23 vCPU-minutes."]}}